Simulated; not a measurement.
{"formula": "Na2Ni2PtO6", "space_group": "C2/m", "property": "orbital make-up of the electronic states", "method": {"name": "r²SCAN+U (U = 2.4 eV on Ni), with Löwdin's projections of the states", "program": "our DFT code", "known_error": "In our tests on eleven compounds of Cr to Ni, VASP's U, which acts on other orbitals than our DFT code's, gave the d states 1 to 9 points more of the valence edge, in one made the lowest empty state another band's, and moved the d states' centre up by up to 0.4 eV and the anion's p down by up to 0.6 in the five where those were compared, while another choice of orbitals often changes a share by 10 to 60% of itself."}, "notes": ["Our DFT code projects the states on free atoms' orbitals, made orthogonal by Löwdin's method, and our own script averages over energy, so counts and shares are approximate.", "A shell's centre is the mean energy of the middle 80% of its filled states, over all its element's atoms, and its marks are the means around their 10% and 90% points. Its count includes its share of the bonds, so a formally empty shell has one too.", "What a shell has below the lowest energy that is counted, as in the 2s bands of N, O and F, is left out, so its count can be short.", "Energies are from the valence-band top, and states are counted down to −12 eV. A shell may have gaps between its marks, so its centre is a mean and needn't be a level. Weight in a distant band can pull a mark far out, and the centre too.", "The U lowers the filled states of the shell that it acts on and raises the empty ones, so these figures depend on its size.", "The shares of the highest filled and the lowest empty state are means over any states that are degenerate with them. Those within 0.3 eV can differ, since a flatter band nearby can outweigh that state.", "The rest of the states lies in shells that aren't named, such as most elements' outer s, or in no orbital, as between the atoms. Most metals' empty p shells aren't projected on, so their neighbours' counts and shares take in part of that weight.", "These states are calculated without spin–orbit coupling, which would split Pt 5d.", "The remaining notes are on the crystal's structure and ground state.", "In our tests on oxides, the gap in r²SCAN with a U missed measured ones by 0.5 eV on average, and was about as often too wide as too narrow.", "r²SCAN+U can choose the wrong magnetic order, or give one to a crystal that really has none."], "caution": "The crystal's structure or ground state is in some doubt; see the notes after the results.", "values": {"filled_shells": {"Ni 3d": {"electrons_per_atom": 8.1, "centre_eV": -3.55, "lower_mark_eV": -5.9, "upper_mark_eV": -1.6}, "Pt 5d": {"electrons_per_atom": 7.6, "centre_eV": -3.77, "lower_mark_eV": -6.6, "upper_mark_eV": -0.5}, "O 2p": {"electrons_per_atom": 5.0, "centre_eV": -3.53, "lower_mark_eV": -6.3, "upper_mark_eV": -1.0}}, "shares_within_0.3_eV_of_the_valence_band_top_percent": {"O 2p": 61, "Pt 5d": 23, "Ni 3d": 13, "the rest": 3}, "shares_within_0.3_eV_of_the_conduction_band_bottom_percent": {"O 2p": 53, "Ni 3d": 38, "Pt 5d": 4, "the rest": 4}, "shares_of_the_highest_filled_state_percent": {"O 2p": 66, "Pt 5d": 21, "Ni 3d": 11, "the rest": 2}, "shares_of_the_lowest_empty_state_percent": {"O 2p": 48, "Ni 3d": 41, "Pt 5d": 4, "the rest": 7}}, "structure": {"cell": {"a": 5.284, "b": 8.735, "c": 5.674, "beta": 109.19}, "sites": [["Na", "4g", 0, 0.1724, 0], ["Ni", "4h", 0, 0.3348, 0.5], ["Pt", "2c", 0, 0, 0.5], ["O", "4i", 0.2724, 0, 0.3219], ["O", "8j", 0.2156, 0.177, 0.6933]], "relaxed_in": "r²SCAN+U (U = 2.4 eV on Ni)", "starting_structure": "a calculated one from the Alexandria database"}, "ground_state": {"method": "r²SCAN+U", "program": "our DFT code", "energy_above_hull_meV_per_atom": 8, "magnetic_order": "antiferromagnetic"}, "notes_on_the_results": {"notes": ["The remaining notes are on the crystal's structure and ground state.", "In rougher runs, whose k-points may differ, another magnetic order lies only 0.1 meV per Ni below the one that is given, and has a gap in r²SCAN+U that is about 0.4 eV narrower.", "The electrons with a U may settle in several states, and this is the lowest that a search found in this cell."]}, "run_times": {"this_property": ["Our DFT code, r²SCAN+U single point with density of states (11 atoms, 294 k-points, 1,859-point k-mesh for the density of states, spin-polarised): 1.8 min on 16 vCPUs (Intel Xeon)."]}}